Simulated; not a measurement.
{"formula": "Cu2HfS3", "space_group": "P2_1/m", "property": "band gap under pressure", "method": {"name": "r²SCAN, from cells of slightly less and more volume with the shape and atoms relaxed, at 0 K", "program": "dft", "known_error": "In our tests of r²SCAN on nine mostly stiff crystals without moments, the gap's dE/d ln V was on average 1.0 eV from the measured one and its dE/dP 7 meV per GPa, though a soft crystal's error per GPa can be many times that."}, "notes": ["The slopes leave out spin–orbit coupling, which can change them.", "The remaining notes are on the crystal's structure and ground state.", "r²SCAN puts Cu's and Ag's filled d levels too high, so such a compound's gap is typically 0.6 to 1.1 eV too narrow, and can close."], "structure": {"cell": {"a": 6.153, "b": 3.68, "c": 10.117, "beta": 94.22}, "sites": [["Cu", "2e", 0.0537, 0.25, 0.413], ["Cu", "2e", 0.6433, 0.25, 0.2571], ["Hf", "2e", 0.9876, 0.25, 0.8285], ["S", "2e", 0.2062, 0.25, 0.627], ["S", "2e", 0.2773, 0.25, 0.2483], ["S", "2e", 0.7803, 0.25, 0.0539]], "relaxed_in": "r²SCAN", "starting_structure": "a guess, made by putting other elements into another crystal's structure, and relaxing or resizing it with learned potentials"}, "values": {"gap_slope_with_pressure_meV_per_GPa": -42.7, "gap_slope_with_log_volume_eV": 2.47, "least_direct_gap_slope_with_log_volume_eV": 1.01, "hydrostatic_bulk_modulus_GPa": 58.0}, "ground_state": {"method": "r²SCAN", "program": "dft", "energy_above_hull_meV_per_atom": 0, "band_gap_eV": 0.71, "band_gap_with_spin_orbit_eV": 0.71, "magnetic_order": "none"}, "notes_on_the_results": {"notes": ["With 2% less and more volume (steps of 0.02 in ln V), and the shape and atoms relaxed, the pressure changes by +1.20 and −1.12 GPa, which is a bulk modulus of 58.0 GPa. Each 1% of volume changes a by 0.46%, b by 0.22% and c by 0.32%, and the angles too.", "The r²SCAN gap changes by −49 meV when squeezed and by +50 meV when stretched, so dE/d ln V is 2.47 eV and dE/dP is −42.7 meV per GPa.", "The least direct gap changes by −18 meV when squeezed and by +22 meV when stretched, so its dE/d ln V is 1.01 eV and its dE/dP is −17.4 meV per GPa."]}, "run_times": {"this_property": ["r²SCAN relaxation in a fixed cell, 9 runs (12 atoms, 168 k-points): from 15 s (3 steps) to 31 s (5 steps) on 16 vCPUs, summing to 3.4 min.", "r²SCAN single point with band energies, 3 runs (12 atoms, 100 k-points, bands at 43 k-points): 21 to 23 s each on 4 vCPUs (AMD EPYC), summing to 65 s.", "Together these used 58 vCPU-minutes."]}}